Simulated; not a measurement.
{"fragment": "CH3", "formula": "CH3", "covered_by": "Al(CH3)*, 7 in the cell, or 7.7 a nm²", "face": "CoAl(110)", "about": "Part of a network of reactions for the thermal atomic layer deposition of CoAl on itself. The slab was cut from the crystal at rev-vdW-DF2's lattice (a = 2.839 Å), and is 6.2 Å thick, with its lowest 50% of atoms held and Al and Co outermost. It's the face that NiAl and RhAl have lowest in rev-vdW-DF2, and its surface energy is 5% above that of CoAl's own lowest, (210), at the middle of the film's range of chemical potentials. In rev-vdW-DF2's tests of this slab with Cl, CO and an adatom, a finer k-mesh than the energies' moved an energy of adsorption by up to 0.02 eV (0.8%), a wider cell (where the site was the same) by 0.006 eV (0.3%), and more held layers by 0.04 eV (1.9%), where the percentages are of those energies' mean size. The clean slab has no moment in rev-vdW-DF2, but r²SCAN+rVV10 has a magnetic state that is 41 meV an atom lower, which isn't used.", "method": "Plane-wave PAW DFT in our DFT code. rev-vdW-DF2 made the structures and vibrations, from starts that learned potentials proposed, and r²SCAN+rVV10, optB88-vdW and RPBE are single points on those structures. optB88-vdW is close kin to rev-vdW-DF2, so their agreement shows little. RPBE has no dispersion, so it binds large fragments too weakly, to the slab and to each other. A star marks what is adsorbed. Energies are electronic, with no zero-point energy unless they say so. PET-MAD ran with D3 dispersion. The slab is Al32Co32, with its lowest 32 atoms held, in a cell of 0.91 nm² by 27.5 Å, with a dipole correction. Its k-mesh is 2×2 shifted for structures and 3×3 shifted for energies, which are extrapolated from a Gaussian smearing of 0.2 eV. Each energy had a search for lower electronic states. rev-vdW-DF2's also tested for a magnet, and the other methods have spin only where it found one. In a bond or a structure the slab's atoms are marked (s) and the layer's (l), and z is from the slab's highest atom under the layer alone. Atoms count as bonded within 1.22 times the sum of their covalent radii plus 0.1 Å, and hollows of different stacking aren't told apart. Wavenumbers are with the slab held still, so by the reduced mass the stretch of a bond to one of its atoms is too low, by up to about half where that atom is much the lighter. The layer is held still too, so the stretch of a heavy atom's bond to one of its light atoms can be several times too low. The layer's copies are spectators, and whatever the equation names is added to them. Every structure has that same count, which stay whole on the slab but are arranged anew, and its energy is taken against the layer alone, as its own search arranged it, which needn't be the lowest way. What is added can squeeze the spectators into the rest of a small cell, which can cost more than on a wide face at this coverage. Only a metal atom that is added, bare or in a complex, may bond to spectators, and not if one of its ligands is their like. Any other bond to one counts as another species, and so as another step. Whether such a layer would form, or last at a process's temperature, isn't tested here.", "the_layer_alone_in_rev-vdW-DF2": {"copies_by_their_bonds": {"Al to 2 Al and 2 Co": 7}, "contacts_of_bonding_length_between_copies": {"Al–Al": 6}}, "known_errors": ["Against 9 binding energies of H, O and small molecules on Ru, Rh and Ir, derived from measurements, the mean absolute error was 0.33 eV (29% of the mean size) in rev-vdW-DF2, 0.49 (43%) in r²SCAN+rVV10, 0.33 (29%) in optB88-vdW and 0.29 (25%) in RPBE. In rev-vdW-DF2, all of them were too strong. RPBE's error is mostly that of NH₃ and two alkanes, which it binds too weakly or not at all. In rev-vdW-DF2, 7 differences between them of over 0.2 eV (0.61 on average) were 25% off, and 100% had the right sign. So rev-vdW-DF2 missed our pass mark (0.2 eV and 25%, with differences under 50% off and 85% right in sign). Trends between faces are barely tested. No measured case had a halogen, a precursor or a large ligand, or was on Mo or a compound.", "That check is of clean faces. Among spectators only two values were checked, water's binding among O on Ru and CO's barrier to burning among O on Rh (with 0.44 of a layer, against the measured 0.5), and the mean absolute error was 0.18 eV (20% of the mean size) in rev-vdW-DF2, 0.33 (37%) in r²SCAN+rVV10, 0.18 (21%) in optB88-vdW and 0.27 (30%) in RPBE. These are too few for a pass.", "A lower arrangement may exist. A fragment that is no step's reactant has seldom had such a start.", "Of 161 random states and tops on covered faces, a search twice as long from another seed found one lower by over 0.1 eV for 29 (18%), by 1.12 eV at most, and only a higher one for 25. It found one for 1 of the 2 that had none.", "In 14 random cases with no spin in the narrower cells, VASP's r²SCAN+rVV10 gave the saddles' heights over their two ends within 0.008 eV of this program's on average (1.0% of their mean size), and 0.04 eV at worst."], "search": "The learned potential PET-MAD relaxed 72 starts, and then 48 changes to the lowest. Some were set aside, as it bonded to a spectator (41 starts); a spectator broke up (20 starts). Another learned potential relaxed the lowest again. DFT relaxed 5 of the proposed structures.", "reaction": "CH3(g) → CH3*", "its_energy_eV": {"covered": {"rev-vdW-DF2": -0.77, "r²SCAN+rVV10": -0.59, "optB88-vdW": -0.62, "RPBE": 0.11, "range": "0.88 eV, 168% of their mean size (0.18 eV without RPBE)", "signs": "differ, but only by RPBE's"}, "clean": {"rev-vdW-DF2": -2.3, "r²SCAN+rVV10": -2.32, "optB88-vdW": -2.18, "RPBE": -1.69}}, "rise_from_the_clean_face_eV": {"rev-vdW-DF2": 1.54, "r²SCAN+rVV10": 1.73, "optB88-vdW": 1.56, "RPBE": 1.8, "range": "0.26 eV, 16% of their mean size (0.19 eV without RPBE)", "signs": "agree"}, "in_rev-vdW-DF2": {"bonded": "C to 2 Co; H to 1 Co", "bonded_on_the_clean_face": "C to 1 Al and 2 Co", "bonds_to_the_slab_Å": {"C1–Co(s)": [2.02, 2.31], "H2–Co(s)": [1.67]}, "own_bonds_Å": {"C1–H2": 1.21, "C1–H3": 1.12, "C1–H4": 1.1}, "bader_charge_e": "not given, as its basins were doubtful", "work_function_eV": {"the_layer_alone": 4.14, "with_it": 3.99}, "wavenumbers_cm-1": "108 280 342 446 688 828 1177 1354 1496 1844 2779 2949", "to_the_nearest_spectators_Å": ["H2–Al(l) 2.05", "C1–Al(l) 2.57", "H3–Al(l) 3.14"], "structure_Å": "C1 0.00 0.00 1.63; H2 0.61 1.05 1.57; H3 -0.83 0.42 2.24; H4 0.67 -0.50 2.34; Co(s) -0.46 -1.04 -0.05; Co(s) 1.11 1.19 -0.01; Al(l) 2.16 2.36 1.85; Al(l) -1.21 -2.26 1.81; Al(l) -3.15 2.50 1.83"}, "run_times": ["a search for a fragment's layers with the learned potential PET-MAD (119 atoms): 3,109 s on 16 vCPUs (AMD EPYC).", "anneals by molecular dynamics, and relaxations with a learned potential, and not DFT (99 atoms): 102 s on one shared H100.", "relaxations with a learned potential, and not DFT, 2 runs (99 to 103 atoms): 2 s each on one shared H100.", "rev-vdW-DF2 relaxation of a slab in our DFT code, 8 runs (99 to 103 atoms): 83 to 424 s each on 16 vCPUs (AMD EPYC, Intel Xeon).", "rev-vdW-DF2 single point on a slab in our DFT code, with a search for lower electronic states, 4 runs (99 to 103 atoms): 37 to 787 s each on 16 vCPUs (AMD EPYC).", "a search for a fragment's poses with the learned potential PET-MAD (68 atoms): 111 s on 16 vCPUs (AMD EPYC).", "a search for a fragment's poses among spectators with the learned potential PET-MAD (103 atoms): 435 s on 16 vCPUs (Intel Xeon).", "r²SCAN+rVV10 single point on a slab in our DFT code, with a search for lower electronic states, 2 runs (99 to 103 atoms): 109 to 205 s each on 16 vCPUs (AMD EPYC, Intel Xeon).", "optB88-vdW single point on a slab in our DFT code, with a search for lower electronic states, 2 runs (99 to 103 atoms): 86 to 89 s each on 16 vCPUs (Intel Xeon).", "RPBE single point on a slab in our DFT code, with a search for lower electronic states, 2 runs (99 to 103 atoms): 39 to 55 s each on 16 vCPUs (AMD EPYC, Intel Xeon).", "rev-vdW-DF2 force constants of an adsorbate by finite differences in our DFT code (103 atoms): 436 s on 16 vCPUs (Intel Xeon)."]}